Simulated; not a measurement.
{"formula": "Li4(OH)3Cl", "space_group": "P2_1/m", "property": "effective masses", "method": {"name": "r²SCAN without spin–orbit coupling or phonons, as the bare bands' conductivity masses, averaged over each edge's carriers at 300 K", "program": "The DFT code and BoltzTraP2 26.3.1"}, "notes": ["A carrier's mass is the harmonic mean over directions.", "The distance to the next band is the least at one k-point, among the states within 0.1 eV of the edge.", "A density-of-states mass gives the effective density of states at 300 K, and can lie under the conductivity mass where a band isn't parabolic.", "The remaining notes are on the crystal's structure and ground state.", "The gap in r²SCAN is typically 20 to 30% too narrow, by our tests."], "caution": "Some of these results are doubtful; see the notes after them.", "values": {"electron_mass_mₑ": 0.62, "electron_masses_by_direction_mₑ": {"at 4° from a": 0.55, "at 4° from the normal to the ab plane": 0.66, "along b": 0.66}, "electron_density_of_states_mass_mₑ": 0.61, "effective_density_of_conduction_states_at_300_K_per_cm3": 1.2e+19, "conduction_bottom_at": "Γ", "distance_to_the_next_conduction_band_eV": 1.48, "hole_mass_mₑ": 11, "hole_masses_by_direction_mₑ": {"along b": 6.5, "normal to the bc plane": 11, "along c": 38}, "hole_density_of_states_mass_mₑ": 8.8, "effective_density_of_valence_states_at_300_K_per_cm3": 6.6e+20, "valence_top_at": "Γ", "distance_to_the_next_valence_band_eV": 0.0}, "structure": {"cell": {"a": 5.345, "b": 7.337, "c": 6.174, "beta": 93.32}, "sites": [["Li", "2e", 0.0692, 0.25, 0.4191], ["Li", "2e", 0.3935, 0.25, 0.1693], ["Li", "4f", 0.3516, 0.516, 0.6439], ["O", "2e", 0.7511, 0.25, 0.2479], ["O", "4f", 0.2863, 0.0497, 0.3446], ["H", "2e", 0.8367, 0.25, 0.1146], ["H", "4f", 0.1872, 0.5384, 0.2623], ["Cl", "2e", 0.1732, 0.25, 0.8212]], "relaxed_in": "r²SCAN", "starting_structure": "a calculated one from the Materials Project"}, "ground_state": {"method": "r²SCAN", "program": "dft", "energy_above_hull_meV_per_atom": 0, "magnetic_order": "none"}, "notes_on_the_results": {"on_the_method": {"known_error": "We have no test on bands as narrow as its holes', whose masses depend strongly on the functional, and whose real carriers often hop as small polarons, while in our tests the electrons' masses of 12 semiconductors were 8% off HSE06's."}}, "run_times": {"this_property": ["r²SCAN single point with band energies, 5 runs (22 atoms, 45 k-points): from 3 s (bands at 73 k-points) to 11 s (bands at 271 k-points) on 16 vCPUs (AMD EPYC), summing to 36 s.", "BoltzTraP2, band interpolation and Boltzmann transport (22 atoms, 7 bands, 464 irreducible k-points): 6 s on 4 vCPUs (AMD EPYC).", "Together these used 10 vCPU-minutes."]}}